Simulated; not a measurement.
{"film": "silicon-rich hydrogenated amorphous silicon nitride (SiN:H) with 13% H", "guest": "Tl", "method": "Plane-wave PAW DFT in our DFT code, at Γ, in fixed periodic cells with one added atom of the guest. Many starts were proposed by a learned potential, and r²SCAN found every structure here, with a cutoff of 330 eV, coarse grids and a held total spin. Energies are single points at those structures, with a free spin and the program's search for lower electronic states, in r²SCAN, r²SCAN+rVV10 and PBEsol at 570 eV, and in HSE06 and DD-PBE0 at 510 eV. (The cutoffs are smooth, and the program's warnings quote their upper ends, 10% higher.) Another method may prefer another site, spin or path than r²SCAN's. DD-PBE0 is PBE0 with 1/ε∞ of exact exchange, here 0.25. A full shell with a wide gap was tested for a magnetic state only in r²SCAN. There is no spin–orbit coupling, and no thermal or zero-point term. A cell's highest filled and lowest empty Kohn–Sham levels are given where they lie at the guest, shifted for its images, which can put them outside the gap.", "cells": "The film is modelled by 5 periodic cells, with no surface, which were chosen from 12 for a low energy and a wide gap. Each was built from chosen groups, with no dangling bond, by Wooten, Winer and Weaire's bond switching on our own rough springs, at a chosen 2.6 g/cm³, so its chemistry is assumed, and a deposited film has more defects. The learned potential PET-MAD-S 1.6 then relaxed each, with or without a brief anneal, and kept whichever of 50 or more local disturbances lowered it, and r²SCAN+rVV10 relaxed it to zero stress. This record uses 2 of them.", "check_against_measurements": "We found no measured energy of solution or charge level to check these against. Ten ions' bonds in silica, two silicate glasses and As₂Se₃ were a mean of 3.7% from those in X-ray absorption, and mostly too long, which missed our mark of 3%. The measured ions have compensating charges nearby, which these lack, and six are in a glass of another composition.", "known_errors": "Cells scatter by a median 0.14 eV, and in 10 trials another seed's first search moved the stablest energy by a mean of 0.15 eV (each about 6% of a typical one), and at worst by 0.65 eV. In cells four times as large, 9 energies at charge +1 moved by a mean of 0.02 eV (about 1%), 16 at +2 by 0.10 eV (2%), and 10 at higher charges by 0.25 eV (5%), and at worst by 0.53 eV. About a tenth of charged sites have a potential that is centred away from the guest, and can be further off. VASP's r²SCAN, at the same structures, differed from 21 energies of solution by a mean of 0.04 eV (1.5%). A search twice as hard found a site over 0.1 eV lower for 16 of 81 charges, and ended that much higher for 3. Real films have rarer and deeper sites, and other defects, than a few small cells do, and their density may differ.", "film_alone": {"atoms_in_a_cell": {"Si": 52, "N": 56, "H": 16}, "density_g_per_cm3": 2.63, "r²SCAN_permittivity_at_Γ_as_a_median_of_three_cells": {"static": 7.06, "optical": 4.07}, "gap_at_Γ_eV": {"r²SCAN": 2.62, "r²SCAN+rVV10": 2.59, "PBEsol": 2.21, "HSE06": 3.29, "DD-PBE0": 4.03}, "flaws_summed_over_these_cells": {"Si with 3 bonds": 2}}, "definitions": "An energy of solution is that of moving one atom from its own crystal (hcp Tl, relaxed in each semilocal method on a dense mesh), or from the vacuum, to the lowest site found in a cell. Any electrons go to or from the middle of that method's gap. A real contact sets another Fermi level, and each eV higher adds the charge × 1 eV, so a negative energy needn't mean that the metal dissolves. A charge is the whole cell's, and needn't be the guest's oxidation state. Its images are corrected by Kumagai and Oba's scheme. Charges from 0 to +3 were tried. A learned potential relaxed over 100 starts in a cell, in its voids and its bonds, and at each charge r²SCAN relaxed the lowest few and some others. The guest replaces no atom, so a slow reaction with the film could end lower. A charge has values only if r²SCAN leaves no loose electron, hole or spin in the film in at least half of the cells, though the film's own bonds may take up or give a pair of electrons. A level under 0 or over the gap lies in a band. Two of the film's atoms count as bonded up to 0.33 Å over their covalent radii's sum, unless both are Si, Ge, B or P and they share two or more N, O or C neighbours. A bond is listed as broken or made only if their distance also changes by over 0.5 Å, and a metal's contacts with metals, Si or Ge aren't listed.", "stablest_charge_at_mid-gap": {"r²SCAN": "+1", "r²SCAN+rVV10": "+1", "PBEsol": "+1", "HSE06": "+1", "DD-PBE0": "+1"}, "its_mean_energy_of_solution_eV": {"from_its_crystal": {"r²SCAN": 0.72, "r²SCAN+rVV10": 0.52, "PBEsol": 0.74}, "from_the_free_atom": {"r²SCAN": -1.36, "r²SCAN+rVV10": -1.83, "PBEsol": -1.64, "HSE06": -1.13, "DD-PBE0": -1.14}}, "references'_moments_μB": {"the_free_atom": 1.0}, "mean_charge_levels_over_the_valence_edge_eV": {"r²SCAN": {"+3/+1": -0.26}, "r²SCAN+rVV10": {"+3/+1": -0.26}, "PBEsol": {"+3/+1": -0.38}, "HSE06": {"+3/+1": 0.13}, "DD-PBE0": {"+3/+1": 0.5}}, "methods_agree_on": {"the_stablest_charge": true, "the_sign_from_its_crystal": true, "the_sign_from_the_free_atom": true}, "by_charge": {"+1": {"mean_from_its_crystal_eV": {"r²SCAN": 0.72, "r²SCAN+rVV10": 0.52, "PBEsol": 0.74}, "mean_from_the_free_atom_eV": {"r²SCAN": -1.36, "r²SCAN+rVV10": -1.83, "PBEsol": -1.64, "HSE06": -1.13, "DD-PBE0": -1.14}, "r²SCAN_lowest_sites": {"cell 1": {"from_its_crystal_eV": 0.62, "charge_correction_in_that_eV": 0.24, "film's_bonds_changed": "none", "neighbours_Å": "none (the nearest is H at 2.62)", "cell's_moment_μB": 0, "atoms_within_3.6_Å_of_the_guest_xyz": "H -1.72 0.68 1.86; H -1.78 -1.71 0.98; H -0.94 1.52 -2.30; N 0.59 0.49 3.06; N 0.46 -2.17 2.26; N 2.01 2.47 -0.16; N 0.72 -3.08 -0.51; H 1.65 1.52 -2.59; Si 1.50 -2.91 1.05; N 2.99 0.66 1.60; N -1.84 -2.60 -1.40; Si -1.06 1.05 3.15; Si -1.18 -2.66 1.98; N 2.88 -1.91 0.80"}, "cell 2": {"from_its_crystal_eV": 0.82, "charge_correction_in_that_eV": 0.22, "film's_bonds_changed": "none", "neighbours_Å": "none (the nearest is H at 2.43)", "cell's_moment_μB": 0, "atoms_within_3.6_Å_of_the_guest_xyz": "H 2.31 -0.06 -0.75; H 1.17 -1.84 1.42; H -0.82 0.97 2.40; H -1.25 -1.91 1.56; H -0.90 2.27 -1.54; N -1.80 -1.54 -1.69; N 0.11 0.95 2.83; H 1.91 2.37 0.55; N 1.07 2.78 0.97; N -0.03 2.79 -1.49; N 0.25 -0.73 -3.43; Si 2.84 -0.38 -2.10"}}}, "+3": {"mean_from_its_crystal_eV": {"r²SCAN": 3.86, "r²SCAN+rVV10": 3.64, "PBEsol": 3.71}, "mean_from_the_free_atom_eV": {"r²SCAN": 1.78, "r²SCAN+rVV10": 1.29, "PBEsol": 1.33, "HSE06": 1.89, "DD-PBE0": 1.89}, "r²SCAN_lowest_sites": {"cell 1": {"from_its_crystal_eV": 4.1, "charge_correction_in_that_eV": 1.81, "film's_bonds_changed": {"broken": {"Si–Si": 1}}, "neighbours_Å": "none (the nearest is H at 2.56)", "cell's_moment_μB": 0, "atoms_within_3.6_Å_of_the_guest_xyz": "H -1.72 0.64 1.79; H -1.82 -1.73 0.89; H -0.98 1.48 -2.39; N 0.43 -2.13 2.15; N 0.59 0.51 3.01; N 1.97 2.46 -0.24; N 0.66 -3.09 -0.60; Si 1.46 -2.91 0.96; N 2.97 0.64 1.51; H 1.62 1.47 -2.63; Si -1.07 1.05 3.08; Si -1.21 -2.66 1.89; N 2.86 -1.92 0.69; N -1.91 -2.61 -1.48"}, "cell 2": {"from_its_crystal_eV": 3.61, "charge_correction_in_that_eV": 1.52, "film's_bonds_changed": {"broken": {"Si–Si": 1, "Si–N": 1}, "made": {"Si–N": 2}}, "neighbours_Å": "none (the nearest is H at 2.42)", "cell's_moment_μB": 0, "atoms_within_3.6_Å_of_the_guest_xyz": "H 2.16 -0.58 -0.93; H 1.17 -1.96 1.33; H -1.37 -1.83 1.58; H -0.98 1.03 2.44; N -1.85 -1.47 -1.62; H -1.00 2.30 -1.53; H 1.76 2.34 0.49; N -0.06 1.05 2.87; N 0.98 2.80 0.95; N -0.13 2.84 -1.48; N 0.18 -0.71 -3.46"}}}}, "charges_with_no_value": {"0": "In r²SCAN an electron lies in the film, away from the guest, in most or all of the cells.", "+2": "In r²SCAN a hole lies in the film, or in a new bond between its anions, in most or all of the cells."}, "run_times": ["the guest's starting places, by geometry alone, 2 runs: 12 to 14 s each on 4 vCPUs (AMD EPYC 9755).", "relaxations with a learned potential, and not DFT, 16 runs (125 atoms): 4 to 41 s each on one shared H100.", "relaxations at each charge, in r²SCAN at the searches' cutoff, in our DFT code, 2 runs (125 atoms): 68 to 70 s each on one H100.", "single points in r²SCAN, then r²SCAN+rVV10, then PBEsol, with the search for lower states, in our DFT code, 6 runs (124 to 125 atoms): 68 to 130 s each on 8 vCPUs (AMD EPYC, AMD EPYC 9755, Intel Xeon).", "single points in HSE06, then DD-PBE0, with the search for lower states, in our DFT code, 2 runs (124 atoms): 13 to 14 s each on one H200.", "relaxations of the film with the guest taken out, in r²SCAN at the searches' cutoff, in our DFT code, 2 runs (124 atoms): 172 to 210 s each on 4 vCPUs (AMD EPYC 9755).", "single points in HSE06, then DD-PBE0, with the search for lower states, in our DFT code, 4 runs (125 atoms): 14 to 16 s each on one H100.", "single points in r²SCAN, with the search for lower states, in our DFT code (124 atoms): 56 s on 8 vCPUs (AMD EPYC 9755).", "the free atom in r²SCAN, in our DFT code (1 atoms): 1,729 s on 8 vCPUs (Intel Xeon).", "the free atom in r²SCAN+rVV10, in our DFT code (1 atoms): 663 s on 8 vCPUs (AMD EPYC).", "the free atom in PBEsol, in our DFT code (1 atoms): 1,357 s on 8 vCPUs (Intel Xeon).", "the free atom in HSE06, in our DFT code (1 atoms): 475 s on 8 vCPUs (Intel Xeon).", "the free atom in DD-PBE0, in our DFT code (1 atoms): 435 s on 8 vCPUs (Intel Xeon).", "the guest's own crystal, relaxed in r²SCAN, in our DFT code (2 atoms): 27 s on 8 vCPUs (AMD EPYC).", "the guest's own crystal, relaxed in r²SCAN+rVV10, in our DFT code (2 atoms): 35 s on 8 vCPUs (Intel Xeon).", "the guest's own crystal, relaxed in PBEsol, in our DFT code (2 atoms): 21 s on 8 vCPUs (Intel Xeon)."]}